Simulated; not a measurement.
{"formula": "C3H9NOSi", "space_group": "P2_1/c", "property": "electric field gradients and quadrupole couplings", "method": {"name": "r²SCAN+rVV10", "program": "dft", "known_error": "In our tests on 74 crystals, 83 quadrupole couplings of various elements lay typically 10% from the measured ones, and within 25% four times in five, though small ones can be far off."}, "notes": ["The gradients are for atoms at rest. Vzz is the tensor's principal value of largest size. A coupling is the size of eQVzz/h, for the isotope's tabulated quadrupole moment Q (Stone, IAEA, INDC(NDS)-0833, 2021). A site's number counts its element's sites in the structure's order.", "Our tests had no ²H, and no ¹⁴N in a molecule. Where water or a CH₃, NH₃ or NH₄ group turns, a measured coupling is an average, and can be far smaller.", "The remaining notes are on the crystal's structure and ground state.", "In a crystal of molecules, the gap in r²SCAN+rVV10 was typically 35 to 45% narrower than by G₀W₀ in our tests."], "caution": "Some of these results are doubtful; see the notes after them.", "structure": {"cell": {"a": 8.241, "b": 7.24, "c": 9.359, "beta": 93.18}, "sites": [["N", "4e", 0.214, 0.0637, 0.3419], ["H", "4e", 0.0961, 0.7056, 0.691], ["H", "4e", 0.0823, 0.5494, 0.1746], ["H", "4e", 0.1019, 0.6895, 0.0214], ["H", "4e", 0.1602, 0.1342, 0.0792], ["H", "4e", 0.1581, 0.0128, 0.9171], ["H", "4e", 0.3345, 0.1385, 0.9762], ["H", "4e", 0.3573, 0.0777, 0.6883], ["H", "4e", 0.4117, 0.7716, 0.8706], ["H", "4e", 0.4093, 0.6191, 0.6391], ["Si", "4e", 0.4655, 0.607, 0.7915], ["C", "4e", 0.0469, 0.6805, 0.1248], ["C", "4e", 0.1336, 0.1964, 0.3941], ["C", "4e", 0.2026, 0.1388, 0.9705], ["O", "4e", 0.3864, 0.0855, 0.361]], "relaxed_in": "r²SCAN+rVV10", "starting_structure": "a measured one from the Crystallography Open Database"}, "values": {"sites": {"N": {"Vzz_1e21_V_per_m2": 10.7, "asymmetry": 0.96, "Vzz_axis": "along a (towards a neighbouring O)", "isotope": "14N", "quadrupole_coupling_size_MHz": 5.27, "highest_NQR_line_MHz": 5.22}, "H1": {"Vzz_1e21_V_per_m2": 2.64, "asymmetry": 0.04, "isotope": "2H", "quadrupole_coupling_size_MHz": 0.182, "highest_NQR_line_MHz": 0.139}, "H2": {"Vzz_1e21_V_per_m2": 2.84, "asymmetry": 0.02, "isotope": "2H", "quadrupole_coupling_size_MHz": 0.196, "highest_NQR_line_MHz": 0.148}, "H3": {"Vzz_1e21_V_per_m2": 2.75, "asymmetry": 0.04, "isotope": "2H", "quadrupole_coupling_size_MHz": 0.19, "highest_NQR_line_MHz": 0.144}, "H4": {"Vzz_1e21_V_per_m2": 2.72, "asymmetry": 0.03, "isotope": "2H", "quadrupole_coupling_size_MHz": 0.188, "highest_NQR_line_MHz": 0.142}, "H5": {"Vzz_1e21_V_per_m2": 2.8, "asymmetry": 0.03, "isotope": "2H", "quadrupole_coupling_size_MHz": 0.193, "highest_NQR_line_MHz": 0.147}, "H6": {"Vzz_1e21_V_per_m2": 2.83, "asymmetry": 0.01, "isotope": "2H", "quadrupole_coupling_size_MHz": 0.196, "highest_NQR_line_MHz": 0.148}, "H7": {"Vzz_1e21_V_per_m2": 1.43, "asymmetry": 0.03, "isotope": "2H", "quadrupole_coupling_size_MHz": 0.099, "highest_NQR_line_MHz": 0.075}, "H8": {"Vzz_1e21_V_per_m2": 1.37, "asymmetry": 0.04, "isotope": "2H", "quadrupole_coupling_size_MHz": 0.095, "highest_NQR_line_MHz": 0.072}, "H9": {"Vzz_1e21_V_per_m2": 1.4, "asymmetry": 0.02, "isotope": "2H", "quadrupole_coupling_size_MHz": 0.097, "highest_NQR_line_MHz": 0.073}, "Si": {"Vzz_1e21_V_per_m2": 5.14, "asymmetry": 0.1}, "C1": {"Vzz_1e21_V_per_m2": 0.9, "asymmetry": 0.23}, "C2": {"Vzz_1e21_V_per_m2": 3.32, "asymmetry": 0.18}, "C3": {"Vzz_1e21_V_per_m2": 0.91, "asymmetry": 0.88}, "O": {"Vzz_1e21_V_per_m2": 19.5, "asymmetry": 0.31, "isotope": "17O", "quadrupole_coupling_size_MHz": 12.1, "highest_NQR_line_MHz": 3.56}}}, "ground_state": {"method": "r²SCAN+rVV10", "program": "dft", "energy_above_hull_meV_per_atom": 436, "magnetic_order": "none"}, "notes_on_the_results": {"notes": ["By Löwdin's projections, N's p orbital along the axis of Vzz holds 0.89 electrons, and the two across it 1.38 each on average. These counts move charge from anions to cations, so they compare only between sites with like neighbours, and to about 0.03 electron. In our tests such counts followed large changes of a gradient, but not always those of about 10%.", "Where the asymmetry is near 1, Vzz's sign and axis say little.", "The remaining notes are on the crystal's structure and ground state.", "Its volume ends 9% smaller than in the measured structure from which it began. The calculation leaves out thermal and zero-point expansion."]}, "run_times": {"this_property": ["r²SCAN+rVV10 single point with electric field gradients (60 atoms, 72 k-points): 18 s on 16 vCPUs (AMD EPYC).", "r²SCAN+rVV10 single point (60 atoms, 72 k-points): 29 s on 16 vCPUs (Intel Xeon).", "Together these used 13 vCPU-minutes."]}}